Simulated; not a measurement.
{"formula": "NaLiCoO3", "space_group": "C2/c", "property": "magnetic ordering temperature, exchange couplings and magnons", "method": {"name": "r²SCAN linear response, with a classical Monte Carlo", "program": "The DFT code and UppASD 6.0.2"}, "notes": ["These values belong to the calculated collinear order, which may well not be the real one, and another order would have others.", "The spins are turned slightly, with all the electrons free to relax, and the energy is mapped on E = −Σ J e·e over pairs of unit vectors, so a positive J favours parallel spins.", "The response leaves out the U with which the crystal was relaxed.", "The model leaves out anisotropy, which can hold a collinear order against a small gain.", "The Curie–Weiss temperature is much rougher than an ordering temperature, and can have the wrong sign where couplings compete.", "A coupling's neighbours are the number of such pairs that an atom of its first site has, on average.", "With the same couplings, quantum spins S would have mean-field and Curie–Weiss temperatures (S + 1)/S times as large as these classical ones.", "An element's sites are numbered as they come in the structure.", "The remaining notes are on the crystal's structure and ground state.", "In our tests on oxides, the gap in r²SCAN with a U missed measured ones by 0.5 eV on average, and was about as often too wide as too narrow.", "r²SCAN+U can choose the wrong magnetic order, or give one to a crystal that really has none."], "caution": "Some of these results are doubtful; see the notes after them.", "structure": {"cell": {"a": 5.07, "b": 9.99, "c": 5.005, "beta": 101.82}, "sites": [["Na", "4e", 0, 0.2455, 0.25], ["Li", "4e", 0, 0.9319, 0.25], ["Co", "4e", 0, 0.5659, 0.25], ["O", "4e", 0, 0.7375, 0.25], ["O", "8f", 0.2307, 0.454, 0.5075]], "relaxed_in": "r²SCAN+U (U = 2.3 eV on Co)", "starting_structure": "a calculated one from the Alexandria database"}, "values": {"neel_temperature_K": null, "mean_field_temperature_K": null, "curie_weiss_temperature_K": -99, "model_keeps_the_order": false, "magnon_bandwidth_meV": null, "mean_spins_with_what_they_induce_μB": {"Co": 2.96}, "chief_couplings": [{"pair": "Co–Co", "distance_Å": 2.83, "neighbours": 2, "spins": "opposed", "J_meV": -3.1}, {"pair": "Co–Co", "distance_Å": 4.86, "neighbours": 2, "spins": "opposed", "J_meV": 0.42}, {"pair": "Co–Co", "distance_Å": 5.07, "neighbours": 2, "spins": "parallel", "J_meV": 0.39}, {"pair": "Co–Co", "distance_Å": 5.37, "neighbours": 2, "spins": "opposed", "J_meV": -8.5}, {"pair": "Co–Co", "distance_Å": 5.6, "neighbours": 4, "spins": "parallel", "J_meV": -0.5}, {"pair": "Co–Co", "distance_Å": 6.35, "neighbours": 2, "spins": "parallel", "J_meV": -0.7}]}, "ground_state": {"method": "r²SCAN+U", "program": "dft", "energy_above_hull_meV_per_atom": 68, "magnetic_order": "antiferromagnetic"}, "notes_on_the_results": {"notes": ["In this calculation it is an insulator. The moments on O1 (0.43 μB) and O2 (0.17 μB) count as induced, and not as spins. Induced moments are by Hirshfeld's partitioning.", "All of one atom's couplings add up to: Co +20.5 meV. In such a sum each counts as positive where it favours this order. The model fades them out between 7 and 14 Å, and each sum is of the faded ones, though the chief couplings are given whole. In the model, parallel spins lie 23 meV per spin above this order, with the structure held.", "Cooled in UppASD, the model ends in a spiral or canted state, 0.76 meV per spin below this order. That gain is 6.9% of the cooled state's energy. In that state the Co–Co pairs at 2.83 Å that are opposed in this order have a mean cosine of −0.81, and the Co–Co pairs at 6.35 Å that are parallel in this order have a mean cosine of −0.88.", "In a classical Monte Carlo (UppASD) the cooled state orders at 44 K, against 85 K in mean field. Since that state isn't the collinear order that was calculated, neither of its temperatures is given as a value. Couplings from small turns may not hold so far from the calculated order, so they suggest only that turning some spins would lower it.", "The response is on a k-mesh of 256 points, with a smearing of 0.05 eV."]}, "run_times": {"this_property": ["r²SCAN single point (12 atoms, 135 k-points, spin-polarised, light settings): 44 s on 4 vCPUs (Intel Xeon).", "r²SCAN single point with exchange couplings (12 atoms, 256 k-points, spin-polarised): 9.4 min on 16 vCPUs (Intel Xeon).", "UppASD, classical Heisenberg Monte Carlo temperature scan with the model's ground state (2 spins and 182 couplings per cell, supercells of some thousands of spins): 6.5 min on 2 vCPUs (AMD EPYC).", "Together these used 2.8 vCPU-hours."]}}